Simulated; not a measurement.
{"formula": "Cs4KLiFe2F12", "space_group": "R-3m", "property": "magnetocrystalline anisotropy and orbital moments", "method": {"name": "r²SCAN with spin–orbit coupling, in the projected form, by second variation", "program": "dft", "known_error": "On insulators with first-row d³ or high-spin d⁵ ions in our tests, it missed the measured anisotropy by up to 0.35 meV per magnetic atom. On eight of those in the DFT code, second variation missed by up to 0.13 meV, which was half of that crystal's measured value, and gave the wrong sign for one with a tiny anisotropy. r²SCAN has no unique form for spins that can tilt. On 60 random magnets with small cells, in the DFT code but with older PAW data and coarser k-meshes, the spin–orbit part in its multicollinear form, which we trust less, differed from the projected form's by a median of 21%, and had the other sign for 6. In the projected form, second variation came within 10% of self-consistent runs for 56 of the 58 of those that had both."}, "notes": ["These values belong to the calculated collinear order, which may well not be the real one, and another order would have others.", "The anisotropy is for 0 K, and includes the dipolar energy. We haven't tested the orbital moments against measurements.", "An element's sites are numbered as they come in the structure.", "The remaining notes are on the crystal's structure and ground state.", "In our tests on five chlorides and bromides, the gap in r²SCAN with a U was up to 1.5 eV too narrow. We have tested no fluoride, whose gap may be several eV too narrow.", "r²SCAN+U can choose the wrong magnetic order, or give one to a crystal that really has none."], "caution": "Some of these results are doubtful; see the notes after them.", "structure": {"cell": {"a": 6.344, "c": 30.877}, "sites": [["Cs", "6c", 0, 0, 0.1333], ["Cs", "6c", 0, 0, 0.2855], ["K", "3a", 0, 0, 0], ["Li", "3b", 0, 0, 0.5], ["Fe", "6c", 0, 0, 0.4159], ["F", "18h", 0.1384, 0.8616, 0.4565], ["F", "18h", 0.1457, 0.8543, 0.6184]], "relaxed_in": "r²SCAN+U (U = 2.5 eV on Fe)", "starting_structure": "a calculated one from the Materials Project"}, "values": {"anisotropy_constant_MJ_per_m3": -0.044, "anisotropy_energy_meV_per_magnetic_atom": -0.049, "easy_plane_at_right_angles_to": "c", "direction_is_clear_of_the_known_error": false, "orbital_moments_μB": {"spins along c": {"Fe": 0.012}, "spins along a": {"Fe": 0.012}}}, "ground_state": {"method": "r²SCAN+U", "program": "dft", "energy_above_hull_meV_per_atom": 0, "magnetic_order": "antiferromagnetic", "kind_of_order_is_decided_in_this_method": false}, "notes_on_the_results": {"notes": ["In the calculated order, spins are opposed in all of the Fe–Fe pairs at 5.19 Å and in all at 6.28 Å. The real crystal's pattern can be another.", "Spin–orbit coupling is added to the collinear state by second variation. In r²SCAN the spin moments within atomic spheres are Fe ±4.00, F1 ±0.10, F2 ±0.11 μB. This calculation leaves out the U, so its moments and gap differ from the ground state's. Without spin–orbit coupling, and on a rough k-mesh, the gap is about 2.9 eV.", "The spins come out lying in the plane at right angles to c. Along c they cost 0.049 meV per magnetic atom more, so K = −0.044 MJ/m³. K is less than semilocal functionals usually miss by in an insulator, so which direction is easier isn't settled.", "In meV per magnetic atom, the energy along a less that along c is made of −0.007 from spin–orbit coupling in second variation and −0.042 from the dipolar fields between the atoms (without a sample's shape). Half the change in each element's spin–orbit energy is Cs −0.003, K +0.000, Li +0.000, Fe −0.001, F −0.003. That splits what two elements cause together equally between them, and would add up to the first part if second order were exact.", "Orbital moments are means over a site's atoms, projected on orthogonalised (Löwdin) atomic orbitals, in second variation, and positive where parallel to the atom's spin.", "The dipolar part is summed over the spin density of the run without spin–orbit coupling. It leaves out each atom's field on itself, taking an atom to be all the points that lie nearest to it. With touching spheres as the atoms, it would be −0.044 meV per magnetic atom, in place of −0.042.", "In its projected form, r²SCAN sees the spin density only along the direction that is being tested, so a tilt of the spins away from that direction has no exchange field.", "The finest k-mesh has 256 points, with a smearing of 0.05 eV. The directions are compared by their free energies at that smearing. The PAW data and the cutoff, of 627 eV, are the defaults of the DFT code.", "The remaining notes are on the crystal's structure and ground state.", "The magnetic order is undecided, since the lowest states are too close to rank with confidence.", "The gap depends on the order: in r²SCAN+U and on the same k-points, another state, with a net moment of 10.0 μB per formula unit, has a gap that is 0.08 eV narrower."]}, "run_times": {"this_property": ["r²SCAN single point (20 atoms, 32 k-points, spin-polarised): 29 s on 4 vCPUs (Intel Xeon).", "NumPy and SciPy, dipolar sum over the spin density: 26 s on 4 vCPUs (Intel Xeon).", "r²SCAN single point with force-theorem magnetic anisotropy, continued from the converged state, 2 runs (20 atoms, 32 k-points, spin-polarised): 69 s and 3.7 min (256-point k-mesh for the non-self-consistent bands) on 4 vCPUs (Intel Xeon).", "Together these used 23 vCPU-minutes."]}}